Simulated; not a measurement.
{"material": "A free film of tetragonal (P4₂/nmc) HfO2 with (001) faces, 8 layers of cations thick, with its lattice free, bare", "series": ["A free film of tetragonal (P4₂/nmc) HfO2 with (001) faces, 8 layers of cations thick, bare. What changes is the strain.", "A free film of tetragonal (P4₂/nmc) HfO2 with (001) faces, with its lattice free, bare. What changes is the thickness.", "A free film of HfO2 with faces that come from the fluorite cube's {100}, 8 layers of cations thick, with its lattice free, bare. What changes is the phase and its face.", "A free film of a compound in the phase tetragonal (P4₂/nmc) with (001) faces, 8 layers of cations thick, with its lattice free, bare. What changes is the compound."], "method": "Plane-wave PAW DFT in VASP 6.6.1, with static nuclei and a 600 eV cutoff, on a neutral periodic film of Hf16O32 with 14 Å of vacuum and a dipole correction. It was cut from the crystal's r²SCAN+rVV10 structure (indexed on a cell of 3.565, 3.565 and 5.157 Å at 90.0°, 90.0° and 90.0°), with a face of 5.042 × 5.042 Å at 90.0°. Energies are on a 2×2 k-mesh that is shifted off Γ. Levels are on a 2×2 one with Γ, which can miss a band's edge, and so are HSE06's energies, as differences from r²SCAN+rVV10's. One-shot HSE06 is HSE06's energy and levels on r²SCAN+rVV10's orbitals, without self-consistency. There is no vibrational energy, substrate or electrode. It began as the film that was found at that lattice with the help of the learned potential PET-MAD, whose search is in its own record, and r²SCAN+rVV10 then relaxed its atoms and its face's cell, with steps from PET-MAD. Areas are those before that, and its bonds are compared with the crystal's with that strain undone. Every atom was free, with no symmetry. The other functionals' values are single points on that structure and on its crystal's. Quantum ESPRESSO's are from its version 7.5, on PseudoDojo's norm-conserving files at 90 Ry. By our own marks, a film keeps its phase if at most a twentieth of its middle layers' bonds break, as few are new, and as vectors they lie within 0.3 Å of the crystal's on average, and keep 40% of the differences between their lengths. A bond that moves by over 1.2 Å counts as broken.", "known_errors": ["r²SCAN+rVV10's bare surface energies, as means over Wulff shapes, against 17 measured on oxides, nearly all by calorimetry on powders: 28% off on average (our mark is 25%), and 7 are too large in size; the changes between them are 79% off (mark 50%), and 37 of 49 go the right way. This missed our marks. The measurements disagree too: monoclinic ZrO2 has 3.45 J/m² by its heat of solution (Radha et al., 2009), and 1.93 by that of adsorbing water (Drazin and Castro, 2015).", "r²SCAN+rVV10's shifts of the outer atoms, against 18 from diffraction on TiO2, Al2O3, MgO and ZnO: 64% off on average (our mark is 40%), and 12 are too large in size; 16 of 18 have the right sign. This missed our marks.", "The crystals' ionisation energies in HSE06, one-shot or self-consistent, against 9 from photoemission on oxides and GaN: 7% off on average (our mark is 10%), and 3 are too large in size; the changes between them are 71% off (mark 50%), and 24 of 27 go the right way. This missed our marks.", "A search with twice the effort, from another seed, found a lower form, by over 0.02 J/m², in 0 of 40 bare films that keep their phase. The largest gain was 0.00 J/m², or 0% of their mean surface energy.", "The records give the forms so found, but a film with no such start may have missed as much.", "In PBEsol, Quantum ESPRESSO's energies for each area differ from VASP's by 1.1% on average, in 82 of our bare films.", "On average over the 348 of our bare HfO2 films that had both, one-shot HSE06 differs from self-consistent HSE06 by 0.3% in the energy for each area, +0.05 eV (+0.6%) in the ionisation energy and +0.13 eV (+2.5%) in the gap.", "Another code, our DFT code, with its own PAW files, puts the polar, antipolar and tetragonal crystals' r²SCAN+rVV10 energies over the monoclinic's within 2.1 meV per cation of VASP's, and within 3.5%."], "doubts": ["Some of these results are doubtful; see the notes after them."], "thickness_at_the_crystal's_density_nm": 2.06, "energies": {"about": "The film's energy over that of its crystal, for the area of its two faces, so it's their mean.", "excess_energy_J_per_m2": {"r²SCAN+rVV10": 1.205, "r²SCAN": 0.915, "PBEsol": 0.875, "LDA": 1.156, "one-shot HSE06": 0.769, "HSE06": 0.768, "PBEsol in Quantum ESPRESSO": 0.859, "spread_as_percent_of_the_main_value": 36}, "the_compound's_usual_phase": "monoclinic (P2₁/c)", "the_film's_energy_over_that_phase's_crystal_meV_per_cation": {"r²SCAN+rVV10": 366.7, "r²SCAN": 329.0, "PBEsol": 308.5, "LDA": 343.9, "one-shot HSE06": 308.0, "HSE06": 307.1}, "its_own_crystal's_part_of_that_meV_per_cation": {"r²SCAN+rVV10": 127.8, "r²SCAN": 147.5, "PBEsol": 134.8, "LDA": 114.6, "one-shot HSE06": 155.5, "HSE06": 154.7}}, "r²SCAN+rVV10_stress": {"principal_strains_percent": [7.32, -6.1], "energy_gained_by_freeing_the_lattice_meV_per_cation": 113.6}, "levels_eV": {"the_top's_vacuum_over_the_bottom's": {"r²SCAN+rVV10": 0.0, "r²SCAN": 0.0, "PBEsol": 0.0, "LDA": 0.0, "HSE06": 0.0}, "about_the_edges": "Against the vacuum beside each face. The film's own edges are its last filled and first empty levels, wherever in the film they lie. The levels' k-mesh misses the film's lowest empty level, so its electron affinity and gap aren't given.", "the_film's_own_edges": {"r²SCAN+rVV10": {"top": {"ionisation_energy": 8.44}, "bottom": {"ionisation_energy": 8.44}}, "one-shot HSE06": {"top": {"ionisation_energy": 9.23}, "bottom": {"ionisation_energy": 9.22}}, "HSE06": {"top": {"ionisation_energy": 9.21}, "bottom": {"ionisation_energy": 9.21}}}}, "r²SCAN+rVV10_structure": {"about": "Coordinations are Hoppe's effective ones, with their weighted bond lengths. An anion's charge is Bader's, with its hydrogens'. A face's anions are those down to 1.2 Å under its outer layer of cations.", "space_group_within_0.05_A": "Pmn2_1", "its_cut_leaves_two_like_faces": true, "the_crystal": {"coordination": 6.8, "bond_A": 2.143, "bader_charge_e": 2.67, "anions": ["8 O on 4 cations at 2.21 Å, -1.33 e"]}, "layers_of_cations_from_the_top": {"coordination": [5.2, 6.3, 6.7, 6.7, 6.7, 6.7, 6.3, 5.2], "bond_A": [2.064, 2.113, 2.126, 2.125, 2.125, 2.126, 2.113, 2.064], "bader_charge_e": [2.6, 2.64, 2.65, 2.65, 2.65, 2.65, 2.64, 2.6]}, "spacings_between_them_A": [2.439, 2.721, 2.424, 2.714, 2.424, 2.721, 2.439], "their_changes_from_the_crystal's_percent": [-5.4, 5.5, -6.0, 5.3, -6.0, 5.5, -5.4], "each_face's_anions_and_any_foreign_ones_inside": {"top": ["2 O on 2 cations at 1.97 Å, -1.24 e", "2 O on 4 cations at 2.20 Å, -1.36 e"], "bottom": ["2 O on 2 cations at 1.97 Å, -1.24 e", "2 O on 4 cations at 2.20 Å, -1.36 e"]}, "cell_A": [[5.073, 0.338, 0.0], [0.338, 5.073, 0.0], [0.0, 0.0, 34.0]], "fractional_positions": {"O": "0.7598 0.2799 0.7938; 0.2598 0.7799 0.7938; 0.2592 0.2794 0.7388; 0.7592 0.7794 0.7388; 0.7558 0.2759 0.7164; 0.2558 0.7759 0.7164; 0.6834 0.7035 0.6621; 0.1834 0.2035 0.6621; 0.1804 0.7005 0.6404; 0.6804 0.2005 0.6404; 0.2605 0.2805 0.5840; 0.7605 0.7805 0.5840; 0.2606 0.7806 0.5671; 0.7606 0.2806 0.5671; 0.6801 0.7000 0.5103; 0.1801 0.2000 0.5103; 0.1800 0.7000 0.4897; 0.6800 0.2000 0.4897; 0.2604 0.2806 0.4329; 0.7604 0.7806 0.4329; 0.2603 0.7805 0.4160; 0.7603 0.2805 0.4160; 0.1802 0.2005 0.3596; 0.6802 0.7005 0.3596; 0.6831 0.2036 0.3379; 0.1831 0.7036 0.3379; 0.2553 0.2760 0.2836; 0.7553 0.7760 0.2836; 0.7586 0.2795 0.2612; 0.2586 0.7795 0.2612; 0.2589 0.2799 0.2062; 0.7589 0.7799 0.2062", "Hf": "0.0092 0.0294 0.7630; 0.5092 0.5294 0.7630; 0.5109 0.0309 0.6913; 0.0109 0.5309 0.6913; 0.0132 0.0333 0.6112; 0.5132 0.5333 0.6112; 0.5138 0.0337 0.5399; 0.0138 0.5337 0.5399; 0.0137 0.0337 0.4601; 0.5137 0.5337 0.4601; 0.5130 0.0333 0.3888; 0.0130 0.5333 0.3888; 0.0105 0.0310 0.3087; 0.5105 0.5310 0.3087; 0.5086 0.0296 0.2370; 0.0086 0.5296 0.2370"}}, "notes_on_the_results": {"doubts": ["This film has left the phase that it was cut from, so its values are those of what it became, and its energy for each area isn't that phase's surface energy. "]}, "run_times": ["a search of the faces with the learned potential PET-MAD, 2 runs (48 atoms): 264 to 312 s each on 16 vCPUs (AMD EPYC, Intel Xeon).", "relaxations with the learned potential PET-MAD (48 atoms): 65 s on 8 vCPUs (AMD EPYC).", "a film's PBEsol single point in Quantum ESPRESSO (48 atoms): 588 s on 16 vCPUs (AMD EPYC).", "a crystal's PBEsol single point in Quantum ESPRESSO (12 atoms): 55 s on 8 vCPUs (AMD EPYC)."]}